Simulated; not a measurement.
{"formula": "U2PtSi3", "space_group": "Pmm2", "property": "band gap", "method": {"name": "HSE06, without phonons or spin–orbit coupling", "program": "dft", "known_error": "In our tests HSE06 closed several narrow gaps, of up to 0.3 eV, and an optical one of 0.75 eV. A zero can also be false where the real crystal has a lower symmetry."}, "notes": ["The remaining notes are on the crystal's structure and ground state.", "A partly filled 5f shell has several states in r²SCAN, and a calculation can end in one that is up to 0.1 eV per atom above the lowest, with another gap and another ranking of the magnetic orders. In our tests, r²SCAN's volumes for metals with moments on uranium ran from 4% too small to 7% too large.", "DFT can miss strong correlation in the 5f bands of uranium, so the real states at the Fermi level may be quite different.", "r²SCAN can give a metal moments that are too large, or that the real one lacks, and can choose the wrong order."], "caution": "The crystal's structure or ground state is in some doubt; see the notes after the results.", "values": {"band_gap_eV": 0.0}, "structure": {"cell": {"a": 4.052, "b": 4.086, "c": 7.115}, "sites": [["U", "1a", 0, 0, 0], ["U", "1b", 0, 0.5, 0.4829], ["Pt", "1c", 0.5, 0, 0.657], ["Si", "1c", 0.5, 0, 0.3223], ["Si", "1d", 0.5, 0.5, 0.1527], ["Si", "1d", 0.5, 0.5, 0.8269]], "relaxed_in": "r²SCAN", "starting_structure": "a calculated one from the Materials Project"}, "ground_state": {"method": "r²SCAN", "program": "dft", "energy_above_hull_meV_per_atom": 21, "band_gap_eV": 0.0, "band_gap_with_spin_orbit_eV": 0.0, "magnetic_order": "antiferromagnetic"}, "notes_on_the_results": {"notes": ["The remaining notes are on the crystal's structure and ground state.", "The crystal lies 21 meV per atom above another structure of this formula, one built by analogy with a form of Th₂PtSi₃, in space group Imm2.", "The ground state's moments on uranium are the spins alone, without the orbital moments that spin–orbit coupling brings. The real moments on uranium, and their order, may be quite different, and in many such metals they vanish.", "Against the structure on which the magnetic orders were first compared, the lowest one's relaxation strains the crystal by up to 2.1%.", "Spin–orbit coupling takes the ground state's density of states at the Fermi level from 0.62 to 0.79 per eV per atom. So large a change may come from a sharp peak, and is then unreliable."]}, "run_times": {"this_property": ["HSE06 single point with band energies, 3 runs (12 atoms, 72 k-points, bands at 12 k-points, spin-polarised): 7.3 to 24 min each on 16 vCPUs, summing to 40 min.", "PBEsol+U single point, 3 runs (12 atoms, 12 k-points, spin-polarised): 9 to 12 s each on 4 vCPUs (AMD EPYC), summing to 33 s.", "PBEsol+U search for the lowest filling of the orbitals (12 atoms, 12 k-points, spin-polarised, light settings): 61 s on 4 vCPUs (AMD EPYC).", "HSE06 single point with band energies, with its SCF unconverged, 2 runs (12 atoms, 72 k-points, bands at 12 k-points, spin-polarised): 3.9 to 12 min each on 16 vCPUs (Intel Xeon).", "Together these used 15 vCPU-hours."]}}